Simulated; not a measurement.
{"formula": "K2Zn(H2P2O7)2·2H2O", "space_group": "P-1", "property": "point defect", "of": {"defect": "H vacancy", "site": ["H", "2i", 0.4477, 0.2259, 0.4266]}, "method": {"name": "r²SCAN supercell at one k-point, searched from several starting structures in PBEsol, corrected for its size, and set against HSE06's band edges", "program": "VASP 6.6.1, with our DFT code for the band edges and the permittivity, and pydefect 0.10.1 for the correction"}, "notes": ["The remaining notes are on the crystal's structure and ground state.", "The gap in r²SCAN is typically 20 to 30% too narrow, by our tests."], "caution": "Some of these results are doubtful; see the notes after them.", "structure": {"cell": {"a": 6.835, "b": 7.364, "c": 7.549, "alpha": 80.39, "beta": 72.46, "gamma": 82.96}, "sites": [["K", "2i", 0.3898, 0.7611, 0.2008], ["Zn", "1a", 0, 0, 0], ["H", "2i", 0.113, 0.3133, 0.7837], ["H", "2i", 0.1278, 0.1747, 0.642], ["H", "2i", 0.2508, 0.4529, 0.0315], ["H", "2i", 0.4477, 0.2259, 0.4266], ["P", "2i", 0.179, 0.2232, 0.2539], ["P", "2i", 0.2502, 0.6873, 0.7409], ["O", "2i", 0.0487, 0.2084, 0.7657], ["O", "2i", 0.0626, 0.7345, 0.6484], ["O", "2i", 0.2079, 0.1046, 0.1027], ["O", "2i", 0.2432, 0.8242, 0.8697], ["O", "2i", 0.2417, 0.488, 0.8317], ["O", "2i", 0.2661, 0.1433, 0.413], ["O", "2i", 0.2671, 0.4153, 0.1639], ["O", "2i", 0.4343, 0.7099, 0.5591]], "relaxed_in": "r²SCAN", "starting_structure": "a measured one from the Crystallography Open Database"}, "values": {"host_band_gap_eV": 7.13, "stable_charges": [1, 0, -1], "transition_levels": [{"charges": "+1/0", "above_valence_band_eV": 1.11, "below_conduction_band_eV": 6.03}, {"charges": "0/-1", "above_valence_band_eV": 1.88, "below_conduction_band_eV": 5.26}], "formation_energy_with_fermi_level_at_valence_band_top_eV": {"+1": 0.94, "0": 2.04, "-1": 3.92}, "formation_energy_with_fermi_level_in_mid_gap_eV": 0.35, "growth_for_these_energies": {"favours_the_defect": "most", "chemical_potentials_from_elements_at_0_K_eV": {"H": -1.09}, "in_equilibrium_with": ["O₂ gas at 1000 K and 1 bar", "solid K(H₃PO₄)(H₂PO₄) from the Materials Project", "solid KZn₂(HPO₄)(PO₄) from the Materials Project", "solid Zn₂P₂O₇ from the Materials Project", "solid KH₂PO₄ from the Materials Project"]}, "opposite_growth": {"chemical_potentials_from_elements_at_0_K_eV": {"H": -0.71}, "in_equilibrium_with": ["H₂ gas at 1000 K and 1 bar"], "adds_to_formation_energy_eV": 0.38}, "unpaired_electrons": {"+1": 0, "0": 1, "-1": 0}, "capture_of_a_carrier": {"charge_before": 0, "captures": "electron", "zero_phonon_line_eV": 5.26, "relaxation_energy_eV": 1.34, "mean_phonon_energy_meV": 112, "huang_rhys_factor": null, "classical_barrier_to_nonradiative_capture_eV": 2.86, "emission_peak_if_radiative_eV": 3.92, "emission_width_at_300_K_eV": 0.93}}, "ground_state": {"method": "r²SCAN", "program": "our DFT code", "energy_above_hull_meV_per_atom": 0, "magnetic_order": "none"}, "notes_on_the_results": {"notes": ["Charges from +1 to −1 were calculated, in a supercell of 93 atoms whose images lie 9.6 Å apart. There, at one mean-value k-point, away from Γ, VASP relaxed about eleven defect structures with PBEsol, and then, with r²SCAN, the best at each charge that the defect held. A relaxation stops, often at its first step in the second functional, once it is predicted to gain under 4 meV more in the first or 8 meV in the second, and that gain is counted. One that runs out of steps may have up to 50 meV left. The size correction (after Kumagai and Oba) uses a static permittivity of 5.1 to 6.6 by axis. Of three sites it is on the one that is lowest at a charge of −1, by 0.83 and 0.84 eV in PBEsol. Its other charges were started only there, and on another site its levels may differ. Of the four sites that H has, only three were calculated.", "Aligned by the mean electrostatic potential, HSE06's valence-band top lies 0.93 eV below r²SCAN's, and its conduction-band bottom 0.36 eV above r²SCAN's, whose gap is 5.84 eV with the supercell's settings. Unless it is said below, a deep level stays put while those edges move, so its depth changes by that edge's shift.", "At a charge of −1, its nearest O (at first 1.02 Å away) moves about 0.15 Å outwards. At a charge of 0, with one unpaired electron and 53% of the atoms' spin on one O, its nearest O (at first 1.02 Å away) moves by under 0.05 Å on average. At a charge of +1, its nearest O (at first 1.02 Å away) moves about 0.4 Å inwards, and two O have formed a bond of 1.49 Å.", "At a charge of 0 the defect can capture an electron from the conduction-band bottom, which frees 5.26 eV. The atoms then move, by 3.0 amu^½ Å in mass-weighted distance, and give 1.34 eV to phonons, so the emission peaks at 3.92 eV. Of that relaxation, 0.49 eV is the correction for the cell's size, mostly for the ions' polarisation beyond it. The motion and its forces are only those within the cell. By the forces that set off that motion, the phonons' mean energy is 112 meV, and so the Huang–Rhys factor is 12. That makes the band 0.91 eV wide at half its height in the cold, and 0.93 eV at 300 K. The two states' parabolas cross 2.9 eV up, which is the classical barrier to capture without light. Any error in HSE06's gap passes into these energies. Stiff modes rule the phonons' mean energy, and far softer ones the atoms' motion, so that Huang–Rhys factor can't be trusted. The electron is taken from its band's edge, though by this method it first traps itself in this crystal, by 0.42 eV, which would lower the zero-phonon line by as much. In our tests in GaN, this method's emission peaks were 0.15 to 0.9 eV too low.", "H₂ and O₂ are taken as no richer than at 1000 K and 1 bar, and all else is at 0 K. With the Fermi level less than 3.22 eV below the conduction-band bottom its energy is below zero, so it would form until it had pushed the Fermi level back.", "By this method, the last hole at a charge of +1 is bound hardly more deeply, if at all, than one that traps itself in the perfect crystal, which gains 1.34 eV with its self-interaction avoided. So it may belong or pass to the host, and that charge may not be stable. HSE06 often makes so wide a gap too narrow, by a few tenths of an eV or, in the widest, by over 2 eV, so levels may lie further from one edge or both than is given, and one just inside the true gap may be missed. The edges' error also passes into the formation energies of charged states, and of those with a shallow or localised carrier.", "At positive charges the search also started with the atom that has lost its H bonded to a neighbouring one. The sites were compared without such starts, which only the reported one had. Where that left a charge with several likely forms, r²SCAN relaxed each, and chose among them. A lower form that none of the starts leads to isn't ruled out."], "on_the_method": {"known_error": "This sort of defect wasn't checked systematically, but donors' levels deeper than 0.1 eV were 0.4 eV from measured ones on average, and anion vacancies' 0.6 eV; formation energies were 0.5 eV off for Schottky and Frenkel pairs, nearly all in halides, and a like calculation of neutral oxygen vacancies was 0.8 eV off."}}, "run_times": {"this_property": ["Our DFT code, r²SCAN single point (31 atoms, 36 k-points): 9 s on 16 vCPUs (AMD EPYC).", "Our DFT code, HSE06 single point with band energies (31 atoms, 3×3×3 k-mesh, bands at 1 k-point): 2.9 min on 16 vCPUs (AMD EPYC).", "Our DFT code, r²SCAN single point with band energies (31 atoms, 60 k-points, bands at 4 k-points): 11 s on 16 vCPUs (AMD EPYC).", "Our DFT code, r²SCAN DFPT Γ-point phonons, permittivity and Born charges with their ground state (31 atoms, 36 k-points, further k-points of its own for the field's response): 97 s on 16 vCPUs (AMD EPYC).", "pydefect, finite-size charge corrections, 12 runs: 2 to 4 s each on 4 vCPUs (AMD EPYC), summing to 35 s.", "Its runs, timed or not, include those on the perfect crystal, and any on an element, but not those behind its hull of competing phases."]}}